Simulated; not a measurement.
{"formula": "K2In2SnSe6", "space_group": "C2/m", "property": "electric field gradients and quadrupole couplings", "method": {"name": "r²SCAN+rVV10", "program": "dft", "known_error": "In our tests on 74 crystals, 83 quadrupole couplings of various elements lay typically 10% from the measured ones, and within 25% four times in five, though small ones can be far off."}, "notes": ["The gradients are for atoms at rest. Vzz is the tensor's principal value of largest size. A coupling is the size of eQVzz/h, for the isotope's tabulated quadrupole moment Q (Stone, IAEA, INDC(NDS)-0833, 2021). A site's number counts its element's sites in the structure's order.", "Spin–orbit coupling is left out, which can move the gradients at and beside In and Sn. In our tests it moved some heavy elements' by next to nothing, and Bi's in Bi₂Se₃ by over half.", "The remaining notes are on the crystal's structure and ground state.", "The gap in r²SCAN+rVV10 is typically 20 to 30% too narrow, by our tests."], "structure": {"cell": {"a": 6.838, "b": 11.856, "c": 8.133, "beta": 106.77}, "sites": [["K", "4g", 0, 0.1679, 0], ["In", "4h", 0, 0.3306, 0.5], ["Sn", "2c", 0, 0, 0.5], ["Se", "4i", 0.2609, 0, 0.3058], ["Se", "8j", 0.2327, 0.1631, 0.6984]], "relaxed_in": "r²SCAN+rVV10", "starting_structure": "a calculated one from the Alexandria database"}, "values": {"sites": {"K": {"Vzz_1e21_V_per_m2": -1.69, "asymmetry": 0.07, "isotope": "39K", "quadrupole_coupling_size_MHz": 2.46, "highest_NQR_line_MHz": 1.23}, "In": {"Vzz_1e21_V_per_m2": 0.88, "asymmetry": 0.58, "Vzz_axis": "at 75° to its shortest bond (to Se)", "isotope": "115In", "quadrupole_coupling_size_MHz": 16.5, "highest_NQR_line_MHz": 2.67}, "Sn": {"Vzz_1e21_V_per_m2": -2.91, "asymmetry": 0.08}, "Se1": {"Vzz_1e21_V_per_m2": 13.0, "asymmetry": 0.56}, "Se2": {"Vzz_1e21_V_per_m2": 9.73, "asymmetry": 0.66}}}, "ground_state": {"method": "r²SCAN+rVV10", "program": "dft", "energy_above_hull_meV_per_atom": 26, "magnetic_order": "none"}, "notes_on_the_results": {"notes": ["By Löwdin's projections, In's p orbital along the axis of Vzz holds 0.54 electrons, and the two across it 0.54 each on average. These counts move charge from anions to cations, so they compare only between sites with like neighbours, and to about 0.03 electron. In our tests an imbalance of under 0.2 electron followed the gradient poorly."]}, "run_times": {"this_property": ["r²SCAN+rVV10 single point with electric field gradients (11 atoms, 180 k-points): 14 s on 16 vCPUs (Intel Xeon).", "r²SCAN+rVV10 single point (11 atoms, 180 k-points): 17 s on 16 vCPUs (Intel Xeon).", "Together these used 8.3 vCPU-minutes."]}}